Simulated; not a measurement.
{"formula": "Ca2CuO3", "space_group": "Immm", "property": "sound speeds, the Debye temperature, and rough estimates of the thermal conductivity", "method": {"name": "Christoffel's equation for sound, starting from the crystal as relaxed in AM05", "program": "VASP 6.6.1", "run_in": "AM05", "by_quantity": ["Debye temperature, longitudinal speed of sound, transverse speed of sound: AM05, from the elastic constants"], "in_general": "The elastic constants, from strained cells in the ground state's own method, give the speeds and the Debye temperature. Cahill's model gives the conductivity of a glass, and Slack's formula a rough one for the crystal, with no scattering calculated and the anharmonicity guessed from Poisson's ratio. In our test on 51 measured crystals, with r²SCAN's elastic constants, Slack's was typically off by a factor of 2.6, either way. The ground state's own program gives the stresses. Our own scripts fit the elastic constants to them, and apply the published formulas."}, "structure": {"cell": {"a": 3.243, "b": 3.784, "c": 12.023}, "sites": [["Ca", "4i", 0, 0, 0.3511], ["Cu", "2a", 0, 0, 0], ["O", "2d", 0.5, 0, 0.5], ["O", "4i", 0, 0, 0.1604]], "relaxed_in": "AM05", "starting_structure": "a measured one from the Crystallography Open Database"}, "values": {"longitudinal_sound_speed_of_a_polycrystal_in_km/s": 6.92, "shear_sound_speed_of_a_polycrystal_in_km/s": 3.91, "Debye_mean_of_the_sound_speeds_in_km/s": 4.26, "highest_sound_speed_in_any_direction_in_km/s": 8.27, "lowest_sound_speed_in_any_direction_in_km/s": 2.94, "acoustic_impedance_of_a_polycrystal_in_MRayl": 29.9, "Debye_temperature_from_the_elastic_constants_in_K": 549, "least_lattice_thermal_conductivity_at_300_K_by_Cahill's_model_in_W/(m_K)": 1.25, "lattice_thermal_conductivity_at_300_K_by_Slack's_formula_in_W/(m_K)": null}, "notes_on_the_results": {"notes": ["Sound, from the elastic constants by VASP's AM05: in a polycrystal 6.92 km/s lengthwise and 3.91 in shear, from a bulk modulus of 119 GPa, a shear modulus of 66.1 GPa and a density of 4.32 g/cm³. Its acoustic impedance is 29.9 MRayl.", "The three waves' speeds in km/s are 6.46, 3.28 and 2.94 along a; 7.85, 4.88 and 2.94 along b; 7.91, 4.88 and 3.28 along c. Over all directions they range from 2.94 to 8.27.", "Debye temperature: 549 K, from a mean speed of 4.26 km/s, which is over the single crystal's directions and weights the slowest waves most.", "Cahill's model gives 1.25 W/(m K) at 300 K for the conductivity that its lattice would have as a glass, which is roughly the least that it could have.", "In AM05 it is a metal, whose electrons carry and scatter heat, so Slack's estimate is left out."]}, "run_times": {"this_calculation": ["The learned potential PET-OMat, finite-difference Hessian to precondition DFT's relaxation, 6 runs (6 atoms): 9 to 11 s each on 4 vCPUs (AMD EPYC), summing to 59 s.", "VASP, AM05 relaxation in a fixed cell for the elastic constants, 6 runs (6 atoms, 21×21×21 k-mesh, 3 steps): 65 min to 1.7 h each on 16 vCPUs (AMD EPYC), summing to 8.1 h.", "Together these used 130 vCPU-hours."]}}